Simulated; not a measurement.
{"formula": "Li2CaPuF8", "space_group": "I-4", "property": "magnetic ground state among collinear orders", "method": {"name": "r²SCAN+U (U = 1 eV on Pu)", "program": "dft", "known_error": "Our tests don't give its error for the magnetic order of a compound of Np or Pu, and it can choose the wrong order, or give one to a crystal that really has none."}, "notes": ["The moments are spins alone, and a site's is that within a sphere whose radius is about 0.4 of its atom's shortest bond.", "The values with spin–orbit coupling rest on a further run, with no atom moved and the spins started along c. All the others leave it out. A small change in an actinide's spin doesn't show that the coupling matters little.", "The moments on plutonium are the spins alone, without the orbital moment, which opposes the spin and is usually as large or larger. The real moments on plutonium, and their order, may be quite different, or they may vanish.", "With spin–orbit coupling a gap in r²SCAN+U is usually too narrow, so it needn't be nearer the real one than the gap without."], "caution": "Some of these results are doubtful; see the notes after them.", "structure": {"cell": {"a": 5.188, "c": 10.922}, "sites": [["Li", "2a", 0, 0, 0], ["Li", "2c", 0, 0.5, 0.25], ["Ca", "2b", 0, 0, 0.5], ["Pu", "2d", 0, 0.5, 0.75], ["F", "8g", 0.1593, 0.2734, 0.9123], ["F", "8g", 0.1699, 0.776, 0.3303]], "relaxed_in": "r²SCAN+U (U = 1 eV on Pu)", "starting_structure": "a calculated one from the Alexandria database"}, "values": {"magnetic_order": "ferromagnetic", "kind_of_order_is_decided_in_this_method": false, "net_moment_μB_per_formula_unit": 4.0, "magnetisation_T": 0.32, "site_moments_μB": {"Pu": 3.57}, "with_spin_orbit": {"sizes_of_spin_moments_μB": {"Pu": 3.41}, "net_spin_moment_μB_per_formula_unit": 3.85}, "without_it_on_the_same_k_points": {"sizes_of_spin_moments_μB": {"Pu": 3.57}, "net_spin_moment_μB_per_formula_unit": 4.0}}, "ground_state": {"method": "r²SCAN+U", "program": "dft", "energy_above_hull_meV_per_atom": 0}, "notes_on_the_results": {"notes": ["The lowest orders that were compared lie within 1 meV per magnetic atom of each other, so in this method the crystal would order only below about 10 K, if at all, unless other pairs of spins couple more strongly.", "The magnetic order is undecided, since the lowest states are too close to rank with confidence. One of them has opposed spins and no net moment, and the values are for another.", "This is the lowest state found from six collinear starts. With the full k-points, and relaxed only where that promised a gain, the best other state, in which the share of Pu–Pu pairs that are opposed is all at 5.16 Å, all at 5.21 Å and half at 6.58 Å, lies 0.1 meV per Pu higher.", "An order of the f orbitals strains the crystal by up to 0.6% and shifts atoms by up to 0.04 Å, which is averaged out in the structure that is given.", "The electrons with a U may settle in several states, and this is the lowest that a search found in this cell. The orbitals with a U have less symmetry than the starting structure, and the atoms were free to follow. A run that starts from free atoms' orbitals, with high parallel spins, ends instead in another insulating state. That lies 9 meV per atom above the lowest state that a search of the orbitals finds, with both on a starting guess that a learned potential had relaxed and DFT hadn't."]}}